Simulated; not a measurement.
{"formula": "ZrTi3Sb2", "space_group": "Pmc2_1", "property": "plasma frequency and Fermi velocity", "method": {"name": "r²SCAN", "program": "The DFT code and BoltzTraP2 26.3.1", "known_error": "In our tests on 28 metals, its plasma frequencies missed the measured ones by 13% in the median and were mostly too high, most of all in the magnets Fe and FeSn, at 1.7 and 2.6 times the measured."}, "notes": ["BoltzTraP2 interpolated the bands from 656 irreducible k-points. The sums over the Fermi surface are at 300 K, without spin–orbit coupling. The plasma frequency is Drude's, unscreened. All electrons are taken to have one mean free path λ, which isn't calculated. Correlations that make electrons heavier are left out.", "These are the figures of the magnetic order that is given, and can change much with that order.", "The remaining notes are on the crystal's structure and ground state.", "r²SCAN can give a metal moments that are too large, or that the real one lacks, and can choose the wrong order."], "caution": "The crystal's structure or ground state is in some doubt; see the notes after the results.", "values": {"plasma_frequency_eV": 1.99, "rms_fermi_velocity_1e5_m_per_s": 2.46, "resistivity_times_mean_free_path_1e-16_ohm_m2": 32.7, "lowest_plasma_frequency_eV": 1.72, "highest_plasma_frequency_eV": 2.41, "resistivity_times_mean_free_path_along_best_axis_1e-16_ohm_m2": 24.4, "resistivity_times_mean_free_path_along_worst_axis_1e-16_ohm_m2": 41.1}, "structure": {"cell": {"a": 4.55, "b": 8.73, "c": 5.883}, "sites": [["Zr", "2a", 0, 0.0433, 0], ["Ti", "2a", 0, 0.2983, 0.478], ["Ti", "2b", 0.5, 0.211, 0.7605], ["Ti", "2b", 0.5, 0.4613, 0.2426], ["Sb", "2a", 0, 0.3806, 0.9491], ["Sb", "2b", 0.5, 0.1318, 0.2965]], "relaxed_in": "r²SCAN", "starting_structure": "a calculated one from the Alexandria database"}, "ground_state": {"method": "r²SCAN", "program": "dft", "energy_above_hull_meV_per_atom": 109, "magnetic_order": "antiferromagnetic"}, "notes_on_the_results": {"notes": ["The plasma frequency is 2.41 eV along b, 1.75 along a and 1.72 along c, with a root mean square of 1.99. On their own k-mesh, these sums have 0.49 states per eV and atom at the Fermi level.", "The resistivity times λ is 24.4 × 10⁻¹⁶ Ω m² along b, 38.0 along a and 41.1 along c, with a harmonic mean of 32.7.", "The remaining notes are on the crystal's structure and ground state.", "Started from a learned potential's guess instead, DFT relaxes the crystal into another form, with space group Pmc2_1 and 19.81 Å³ per atom, which is 81 meV per atom lower, and which the energy above the hull doesn't count."]}, "run_times": {"this_property": ["r²SCAN single point with band energies, 5 runs (12 atoms, 378 k-points, spin-polarised): from 34 s (bands at 95 k-points) to 3.4 min (bands at 656 k-points) on 16 vCPUs, summing to 11 min.", "BoltzTraP2, band interpolation and Boltzmann transport, 3 runs (12 atoms, 14 bands): from 3 s (95 irreducible k-points) to 5 s (656 irreducible k-points) on 4 vCPUs (Intel Xeon), summing to 12 s.", "Together these used 3.0 vCPU-hours."]}}